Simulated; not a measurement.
{"material": "amorphous Ti₀.₆Al₀.₄O₁.₈ on monolayer MoS₂", "family": "amorphous insulators on monolayer channels", "design": {"channel": "MoS2", "host": "Ti", "guest": "Al", "share": 0.4, "nitrogen": 0}, "what": "one periodic stack of amorphous Ti₀.₆Al₀.₄O₁.₈ and monolayer MoS₂, with two interfaces", "formula": "Al18Mo12Ti27H8O85S24", "method": "A stack is periodic, with one perfect trigonal prismatic sheet of 12 formula units between the two faces of a film of the insulator. The film was melted and quenched alone by the learned potential PET-MAD, with every mass set to 25 u, and four hydrogens on each face, which extra anions balance (two H₂O in an oxide). Restraints kept it within 21 Å, the anions apart, and each hydrogen on an anion near its face. That potential, with D3's dispersion, laid the sheet on the film and set the stack's height. Then r²SCAN+rVV10 relaxed its atoms for up to about eight steps at Γ, and r²SCAN at one other k-point lined up the sheet and the film's middle by the potentials at their atoms. The insulator's edges are medians over 6 cells of the glass alone, which PET-MAD quenched and r²SCAN relaxed. They are from PBE0 with 1/ε∞ of exact exchange, in one snapshot of PET-MAD's zero-point and 300 K vibrations. The sheet is cut from the 2H crystal, as r²SCAN+rVV10 relaxes that. Its edges are the free sheet's in HSE06, each moved as spin–orbit coupling moves r²SCAN's. The code is our DFT code, but for the crystal, the spin–orbit shifts and the glass's ε∞, which are VASP's.", "check_against_measurements": {"summary": "This method failed its check, against 20 barriers for holes by photoemission on MoS₂ and WS₂ of one or more layers. A change of insulator was 1.31 eV off (root mean square), where 0.5 was allowed and predicting no change gives 1.28. The values were 1.0 eV off, and the worst, one each of TiO₂ and ZnO, 2.5 eV. Three changes of channel on silica were 0.95 eV off, against 0.57. Six conduction edges by internal photoemission were from 0.4 eV too low to 1.4 eV too high. These figures are from before hydrogen was tethered to the anions in the melt. The channel's gap, which the barrier for electrons subtracts, is unchecked, as are the density, the permittivity and the bonds.", "properties": {}}, "caveats": ["The barriers rest on the dipoles of the film's faces, which the potential and the assumed amount of hydrogen set, and the standard errors leave that out. The potential feels no long-range field, and nothing keeps a film unpolarised. So a stack's barriers are for the film's middle, between faces whose own can differ by 2 eV. An insulator that is grown on a sheet may meet it quite differently, and its screening of the sheet's gap isn't included.", "A stack has a gap if r²SCAN gives it over 0.3 eV at its one k-point. The others are averaged in, and the mean is unsound if they are the majority.", "By our own rule, a cell is partly crystallised if its cations' strongest Bragg peak is over half a perfect crystal's. Glassy ones have 0.15 to 0.4 of it, and some lie between.", "The hybrid's gaps of these glasses can miss those of real films by about 2 eV either way. Silica's is 9.9 eV against a measured 8.9 (Afanas'ev and Stesmans, 2000).", "The quick quench leaves defects in some films, such as molecules of water, or silicon with under four anions."], "against_photoemission": "This very pair wasn't compared. In the check's TiO₂ on monolayer MoS₂, the barrier for holes is within 0.1 eV of one group's measured value. In the check's TiO₂ on multilayer MoS₂, the barrier for holes is 2.49 eV above one group's measured value. Those two groups' measurements conflict by about 2.5 eV, once the calculated change with thickness is allowed for. This design may miss by another amount.", "this_stack": {"electron_barrier_ev": 0.464, "hole_barrier_ev": 2.793, "r2scan_gap_at_one_k_point_ev": 1.503}, "mean_of_all_stacks": {"electron_barrier_ev": 0.74, "hole_barrier_ev": 2.517, "percent_with_a_gap": 100.0}, "partly_crystallised": false, "strongest_bragg_peak_of_the_cations": 0.239, "closest_pair_across_without_hydrogen": {"atoms": "S–O", "angstrom": 3.06}, "hydrogens_on_no_anion": 0, "quench_ps": 14.7, "structure_from_learned_potential": {"lattice_angstrom": [[11.0, 0.0, 0.0], [-5.5, 9.526, 0.0], [0.0, 0.0, 23.994]], "sites_fractional": [["Mo", 0.1659, 0.6612, 0.0577], ["S", 0.8308, 0.3291, 0.9933], ["S", 0.8317, 0.3281, 0.1224], ["Mo", 0.33, 0.9931, 0.0589], ["S", 0.9985, 0.6625, 0.9932], ["S", 0.0013, 0.664, 0.122], ["Mo", 0.1647, 0.1608, 0.0581], ["S", 0.8308, 0.8281, 0.994], ["S", 0.8317, 0.8288, 0.1234], ["Mo", 0.3311, 0.4938, 0.058], ["S", 0.998, 0.1607, 0.9932], ["S", 0.9983, 0.1619, 0.1228], ["Mo", 0.4972, 0.8271, 0.0582], ["S", 0.1658, 0.4945, 0.993], ["S", 0.1654, 0.4948, 0.1227], ["Mo", 0.497, 0.3268, 0.0582], ["S", 0.1649, 0.9946, 0.9934], ["S", 0.1644, 0.9954, 0.1233], ["Mo", 0.6647, 0.662, 0.0587], ["S", 0.3315, 0.327, 0.9931], ["S", 0.3306, 0.3277, 0.123], ["Mo", 0.8314, 0.9944, 0.0583], ["S", 0.4981, 0.6606, 0.9933], ["S", 0.4969, 0.6607, 0.1231], ["Mo", 0.6634, 0.1605, 0.0581], ["S", 0.3314, 0.8282, 0.9931], ["S", 0.3309, 0.8271, 0.1232], ["Mo", 0.8314, 0.4961, 0.058], ["S", 0.4952, 0.158, 0.9944], ["S", 0.4977, 0.1607, 0.1235], ["Mo", 0.9983, 0.8293, 0.0582], ["S", 0.6641, 0.4956, 0.9939], ["S", 0.6631, 0.4948, 0.1228], ["Mo", 0.9991, 0.3284, 0.0577], ["S", 0.6646, 0.9945, 0.9933], ["S", 0.6642, 0.9945, 0.123], ["O", 0.0787, 0.1148, 0.823], ["O", 0.9405, 0.7891, 0.6044], ["Ti", 0.9558, 0.5933, 0.4446], ["O", 0.302, 0.0662, 0.6418], ["Al", 0.0332, 0.041, 0.5127], ["O", 0.6108, 0.8152, 0.5482], ["O", 0.829, 0.3568, 0.7015], ["O", 0.8843, 0.685, 0.764], ["O", 0.456, 0.4094, 0.6516], ["O", 0.5833, 0.1972, 0.6514], ["O", 0.6203, 0.9684, 0.3141], ["O", 0.8319, 0.5225, 0.2299], ["O", 0.2912, 0.1862, 0.7457], ["Ti", 0.1384, 0.9308, 0.6026], ["Ti", 0.2635, 0.3399, 0.7029], ["Ti", 0.1464, 0.5014, 0.7956], ["O", 0.4594, 0.2816, 0.5559], ["O", 0.8773, 0.8244, 0.8648], ["O", 0.0502, 0.5264, 0.631], ["O", 0.5799, 0.3066, 0.9012], ["O", 0.7208, 0.9274, 0.4393], ["O", 0.2547, 0.6848, 0.3569], ["O", 0.2374, 0.6529, 0.7277], ["O", 0.3399, 0.1117, 0.8494], ["O", 0.3865, 0.5734, 0.4173], ["O", 0.8363, 0.1433, 0.7667], ["O", 0.3719, 0.7912, 0.2535], ["O", 0.871, 0.0425, 0.5408], ["Ti", 0.344, 0.2175, 0.4907], ["O", 0.557, 0.2397, 0.3658], ["Al", 0.4558, 0.9428, 0.291], ["Ti", 0.391, 0.798, 0.7724], ["O", 0.0694, 0.1584, 0.6904], ["Ti", 0.7376, 0.309, 0.3804], ["Ti", 0.6909, 0.8055, 0.7672], ["O", 0.8861, 0.6108, 0.6684], ["O", 0.4306, 0.3589, 0.4447], ["Ti", 0.7539, 0.0027, 0.3618], ["O", 0.3548, 0.6906, 0.6096], ["Al", 0.5045, 0.5403, 0.4568], ["O", 0.0818, 0.9067, 0.6891], ["O", 0.3923, 0.8025, 0.4864], ["Ti", 0.9916, 0.1273, 0.7632], ["O", 0.0524, 0.7237, 0.3102], ["O", 0.8879, 0.2071, 0.6228], ["O", 0.0791, 0.0699, 0.5882], ["O", 0.1719, 0.9834, 0.521], ["Al", 0.5672, 0.5036, 0.708], ["Al", 0.4596, 0.1461, 0.6022], ["Ti", 0.4031, 0.6811, 0.5421], ["O", 0.3089, 0.5046, 0.2981], ["O", 0.0715, 0.5115, 0.4287], ["Al", 0.8605, 0.5216, 0.7335], ["Al", 0.4254, 0.0547, 0.8082], ["O", 0.6807, 0.6367, 0.4364], ["Ti", 0.1596, 0.8326, 0.3653], ["O", 0.8172, 0.524, 0.8632], ["O", 0.7162, 0.9255, 0.8351], ["O", 0.3244, 0.9412, 0.7521], ["O", 0.4396, 0.0938, 0.2706], ["O", 0.2897, 0.2439, 0.3331], ["Ti", 0.9674, 0.6248, 0.5932], ["O", 0.4821, 0.9377, 0.8301], ["Al", 0.9018, 0.4289, 0.8512], ["Al", 0.2524, 0.0264, 0.7129], ["O", 0.8735, 0.9206, 0.7472], ["O", 0.9737, 0.499, 0.7817], ["Al", 0.8072, 0.3131, 0.5144], ["Al", 0.4397, 0.5318, 0.8172], ["O", 0.7431, 0.6744, 0.2706], ["Ti", 0.9489, 0.5362, 0.2874], ["Ti", 0.1218, 0.3678, 0.4718], ["O", 0.6312, 0.6438, 0.8171], ["O", 0.1412, 0.3461, 0.763], ["O", 0.1615, 0.9986, 0.3542], ["Ti", 0.704, 0.9907, 0.5086], ["O", 0.6759, 0.1358, 0.5151], ["O", 0.827, 0.4096, 0.5762], ["Ti", 0.89, 0.7805, 0.6917], ["O", 0.0061, 0.0261, 0.4346], ["O", 0.234, 0.5397, 0.5065], ["Al", 0.2645, 0.6355, 0.2855], ["Ti", 0.3092, 0.9311, 0.4965], ["O", 0.5937, 0.1637, 0.7761], ["O", 0.5504, 0.8346, 0.7401], ["Ti", 0.094, 0.131, 0.3685], ["Al", 0.5121, 0.4566, 0.5828], ["O", 0.371, 0.0866, 0.4528], ["Ti", 0.2629, 0.657, 0.4298], ["O", 0.4606, 0.5376, 0.5293], ["O", 0.7943, 0.4003, 0.4527], ["Al", 0.6481, 0.2651, 0.7148], ["O", 0.6808, 0.6865, 0.7061], ["O", 0.7919, 0.2434, 0.8615], ["Ti", 0.8444, 0.8312, 0.4326], ["O", 0.412, 0.0056, 0.5563], ["O", 0.1526, 0.7744, 0.5881], ["O", 0.3484, 0.6341, 0.8172], ["Ti", 0.3414, 0.4293, 0.3545], ["O", 0.946, 0.7448, 0.4081], ["O", 0.5379, 0.5043, 0.345], ["Ti", 0.7155, 0.6204, 0.3543], ["Al", 0.8085, 0.6611, 0.8322], ["O", 0.7776, 0.8231, 0.3579], ["O", 0.8704, 0.3454, 0.3176], ["O", 0.7615, 0.1606, 0.3938], ["Al", 0.8902, 0.3603, 0.6352], ["O", 0.3558, 0.9439, 0.3526], ["O", 0.8045, 0.5108, 0.3527], ["O", 0.1535, 0.3153, 0.3968], ["O", 0.6608, 0.4277, 0.7357], ["O", 0.4189, 0.4823, 0.7454], ["O", 0.093, 0.5348, 0.2582], ["O", 0.2228, 0.4314, 0.655], ["O", 0.9413, 0.0982, 0.331], ["O", 0.3516, 0.3745, 0.8496], ["O", 0.1732, 0.7757, 0.4413], ["O", 0.8772, 0.8382, 0.5092], ["O", 0.9544, 0.6262, 0.5142], ["O", 0.8144, 0.8988, 0.6406], ["Al", 0.2669, 0.206, 0.8225], ["O", 0.9591, 0.2993, 0.5012], ["O", 0.0755, 0.4596, 0.8638], ["Ti", 0.7013, 0.0957, 0.8191], ["O", 0.1774, 0.2305, 0.4992], ["Ti", 0.946, 0.0867, 0.6282], ["O", 0.6819, 0.6048, 0.5858], ["Ti", 0.7679, 0.7889, 0.5742], ["Al", 0.2199, 0.5904, 0.6577], ["Ti", 0.3826, 0.1281, 0.334], ["H", 0.9157, 0.2899, 0.3137], ["H", 0.8037, 0.7727, 0.2641], ["H", 0.8604, 0.5247, 0.1917], ["H", 0.7724, 0.6191, 0.2461], ["H", 0.4893, 0.2633, 0.8825], ["H", 0.6488, 0.3895, 0.881], ["H", 0.7846, 0.9087, 0.8565], ["H", 0.9716, 0.899, 0.8573]]}, "structure_after_r2scan": {"lattice_angstrom": [[11.0, 0.0, 0.0], [-5.5, 9.526, 0.0], [0.0, 0.0, 23.994]], "sites_fractional": [["Mo", 0.168, 0.6907, 0.0535], ["S", 0.8353, 0.3585, 0.9883], ["S", 0.8345, 0.3572, 0.1179], ["Mo", 0.3336, 0.0233, 0.0536], ["S", 0.0013, 0.6912, 0.9882], ["S", 0.0015, 0.6912, 0.1183], ["Mo", 0.1672, 0.1903, 0.0538], ["S", 0.8334, 0.8587, 0.9893], ["S", 0.8341, 0.8576, 0.1191], ["Mo", 0.3345, 0.5239, 0.0539], ["S", 0.0008, 0.1906, 0.9884], ["S", 0.0014, 0.1915, 0.1189], ["Mo", 0.5005, 0.8573, 0.0535], ["S", 0.1692, 0.5246, 0.9887], ["S", 0.1682, 0.5244, 0.1189], ["Mo", 0.5004, 0.3566, 0.0536], ["S", 0.1668, 0.0238, 0.9883], ["S", 0.1673, 0.0236, 0.1188], ["Mo", 0.6671, 0.691, 0.0538], ["S", 0.3337, 0.3567, 0.9888], ["S", 0.3342, 0.3567, 0.1189], ["Mo", 0.834, 0.0249, 0.0541], ["S", 0.5007, 0.6904, 0.9884], ["S", 0.5006, 0.6911, 0.1189], ["Mo", 0.6669, 0.1904, 0.0533], ["S", 0.334, 0.8572, 0.9882], ["S", 0.334, 0.8572, 0.1187], ["Mo", 0.8343, 0.5248, 0.0532], ["S", 0.4997, 0.1895, 0.9887], ["S", 0.5005, 0.1899, 0.1187], ["Mo", 0.0005, 0.8576, 0.0536], ["S", 0.6667, 0.5243, 0.9884], ["S", 0.667, 0.5238, 0.1184], ["Mo", 0.0023, 0.358, 0.0535], ["S", 0.6675, 0.024, 0.9884], ["S", 0.6664, 0.0242, 0.1188], ["O", 0.0654, 0.1154, 0.827], ["O", 0.9401, 0.7835, 0.6078], ["Ti", 0.9502, 0.5856, 0.4439], ["O", 0.3037, 0.0603, 0.6451], ["Al", 0.0339, 0.0385, 0.5147], ["O", 0.6121, 0.8081, 0.5491], ["O", 0.8352, 0.3507, 0.7027], ["O", 0.8795, 0.6724, 0.7659], ["O", 0.4556, 0.4022, 0.6529], ["O", 0.5909, 0.1943, 0.65], ["O", 0.6206, 0.9645, 0.3152], ["O", 0.8324, 0.5146, 0.2322], ["O", 0.2793, 0.1762, 0.7476], ["Ti", 0.1367, 0.9297, 0.6062], ["Ti", 0.2606, 0.3335, 0.705], ["Ti", 0.1509, 0.4985, 0.798], ["O", 0.4591, 0.2739, 0.5575], ["O", 0.8751, 0.7983, 0.8686], ["O", 0.0567, 0.5283, 0.631], ["O", 0.5408, 0.2442, 0.8609], ["O", 0.7212, 0.9236, 0.441], ["O", 0.2596, 0.6838, 0.3594], ["O", 0.243, 0.6533, 0.7302], ["O", 0.2876, 0.0581, 0.8454], ["O", 0.3858, 0.566, 0.4195], ["O", 0.8318, 0.1296, 0.7639], ["O", 0.3694, 0.7876, 0.2553], ["O", 0.8729, 0.0417, 0.541], ["Ti", 0.3434, 0.2082, 0.4925], ["O", 0.5554, 0.2356, 0.3675], ["Al", 0.4566, 0.9404, 0.2913], ["Ti", 0.3943, 0.8017, 0.7765], ["O", 0.0647, 0.1546, 0.6904], ["Ti", 0.7359, 0.302, 0.383], ["Ti", 0.6901, 0.7944, 0.7692], ["O", 0.8912, 0.6044, 0.6702], ["O", 0.4296, 0.3512, 0.4464], ["Ti", 0.753, 0.9971, 0.3633], ["O", 0.3571, 0.6898, 0.6118], ["Al", 0.5038, 0.5325, 0.459], ["O", 0.0854, 0.8981, 0.6917], ["O", 0.3901, 0.7951, 0.4891], ["Ti", 0.9868, 0.1163, 0.7636], ["O", 0.0532, 0.7175, 0.3137], ["O", 0.8888, 0.2069, 0.6208], ["O", 0.0765, 0.0636, 0.5908], ["O", 0.1737, 0.9849, 0.5238], ["Al", 0.567, 0.4933, 0.7095], ["Al", 0.46, 0.1395, 0.6042], ["Ti", 0.4043, 0.6757, 0.5443], ["O", 0.3139, 0.5037, 0.3001], ["O", 0.0702, 0.509, 0.4299], ["Al", 0.8618, 0.5123, 0.7349], ["Al", 0.4354, 0.0665, 0.8175], ["O", 0.681, 0.6318, 0.4389], ["Ti", 0.1632, 0.8311, 0.3673], ["O", 0.7962, 0.4898, 0.8602], ["O", 0.7202, 0.9145, 0.8367], ["O", 0.3384, 0.9411, 0.7546], ["O", 0.4417, 0.0923, 0.2707], ["O", 0.289, 0.2409, 0.334], ["Ti", 0.9699, 0.6225, 0.5928], ["O", 0.4865, 0.9381, 0.8354], ["Al", 0.9013, 0.4142, 0.8512], ["Al", 0.2556, 0.0184, 0.7173], ["O", 0.8739, 0.9088, 0.7485], ["O", 0.977, 0.4944, 0.7834], ["Al", 0.8095, 0.3079, 0.5166], ["Al", 0.4368, 0.517, 0.8194], ["O", 0.749, 0.6679, 0.2732], ["Ti", 0.9495, 0.5309, 0.2896], ["Ti", 0.1258, 0.3625, 0.4739], ["O", 0.6279, 0.6303, 0.8186], ["O", 0.1439, 0.3438, 0.7646], ["O", 0.1632, 0.9963, 0.3558], ["Ti", 0.7042, 0.9863, 0.5103], ["O", 0.677, 0.1316, 0.5177], ["O", 0.8323, 0.4096, 0.5772], ["Ti", 0.8915, 0.7709, 0.6951], ["O", 0.0074, 0.0228, 0.4364], ["O", 0.2339, 0.5352, 0.5083], ["Al", 0.2658, 0.6322, 0.2879], ["Ti", 0.3034, 0.9202, 0.5021], ["O", 0.597, 0.1476, 0.7733], ["O", 0.5559, 0.8354, 0.7453], ["Ti", 0.0953, 0.1279, 0.3698], ["Al", 0.5127, 0.449, 0.5844], ["O", 0.3698, 0.0759, 0.4567], ["Ti", 0.261, 0.6526, 0.4323], ["O", 0.4596, 0.5296, 0.5316], ["O", 0.7924, 0.392, 0.4552], ["Al", 0.6532, 0.2549, 0.7144], ["O", 0.6808, 0.6773, 0.7069], ["O", 0.79, 0.2291, 0.8605], ["Ti", 0.8463, 0.8287, 0.4348], ["O", 0.4145, 0.9982, 0.5592], ["O", 0.1542, 0.7768, 0.5839], ["O", 0.3508, 0.6244, 0.8192], ["Ti", 0.3445, 0.4269, 0.3563], ["O", 0.9469, 0.7448, 0.4097], ["O", 0.5401, 0.4992, 0.3479], ["Ti", 0.7179, 0.6175, 0.3572], ["Al", 0.7988, 0.6384, 0.8342], ["O", 0.7749, 0.8172, 0.3602], ["O", 0.8662, 0.339, 0.3196], ["O", 0.759, 0.154, 0.3962], ["Al", 0.8965, 0.3612, 0.636], ["O", 0.3589, 0.9438, 0.3531], ["O", 0.8098, 0.5093, 0.3592], ["O", 0.1546, 0.3105, 0.3988], ["O", 0.6614, 0.4163, 0.7357], ["O", 0.4196, 0.4725, 0.7473], ["O", 0.0932, 0.5269, 0.2625], ["O", 0.2242, 0.4291, 0.6569], ["O", 0.9403, 0.0944, 0.3334], ["O", 0.361, 0.3549, 0.8505], ["O", 0.1737, 0.7725, 0.4425], ["O", 0.879, 0.8352, 0.5116], ["O", 0.9515, 0.6224, 0.5138], ["O", 0.8104, 0.8942, 0.6409], ["Al", 0.2502, 0.1848, 0.8249], ["O", 0.9612, 0.2956, 0.5014], ["O", 0.0752, 0.449, 0.8652], ["Ti", 0.6988, 0.0807, 0.8185], ["O", 0.1773, 0.2257, 0.5019], ["Ti", 0.9411, 0.0823, 0.6291], ["O", 0.6835, 0.5964, 0.5871], ["Ti", 0.767, 0.7811, 0.576], ["Al", 0.2239, 0.5891, 0.6607], ["Ti", 0.383, 0.1255, 0.3339], ["H", 0.9087, 0.2811, 0.3143], ["H", 0.8014, 0.7659, 0.2634], ["H", 0.8259, 0.4716, 0.1962], ["H", 0.7715, 0.6105, 0.2469], ["H", 0.4808, 0.2839, 0.8697], ["H", 0.6371, 0.3252, 0.8582], ["H", 0.7872, 0.902, 0.8601], ["H", 0.9746, 0.8634, 0.867]]}, "definitions": "The barrier for holes is the channel's valence edge less the insulator's, and that for electrons is the insulator's conduction edge less the channel's. By our own rule, the glass's valence edge passes over one filled level for every 20 anions, which in oxides usually puts it 0.2 to 0.7 eV under the highest, and with nitrogen can put it further. Its conduction edge passes over up to as many empty levels that are spread over fewer than ten atoms.", "run_times": ["r²SCAN and HSE06 on the channel in our DFT code, 2 runs (3 to 12 atoms): 8 to 30 s each on 16 vCPUs (AMD EPYC, Intel Xeon).", "melt, quench and vibrations of the glass with PET-MAD, 6 runs (112 atoms): 2,667 to 2,996 s each on 4 vCPUs (AMD EPYC).", "r²SCAN relaxation of the glass in our DFT code, 6 runs (112 atoms): 187 to 575 s each on 16 vCPUs (AMD EPYC, Intel Xeon).", "levels of the glass in our DFT code, once with HSE06 and twice with dielectric-dependent PBE0, 6 runs (112 atoms): 313 to 1,207 s each on 16 vCPUs (AMD EPYC, Intel Xeon).", "melt and quench of the film with PET-MAD, 16 runs (138 atoms): 1,746 to 2,521 s each on 4 vCPUs (AMD EPYC).", "relaxation of the sheet on the film with PET-MAD and D3, 16 runs (174 atoms): 382 to 803 s each on 4 vCPUs (AMD EPYC).", "r²SCAN+rVV10 relaxation of the stack in our DFT code, 16 runs (174 atoms): 87 to 188 s each on 16 vCPUs (AMD EPYC, Intel Xeon)."]}